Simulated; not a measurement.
{"formula": "Sr6Al7O16F", "space_group": "I-42d", "property": "point defect", "of": {"defect": "F on O's site", "site": ["O", "16e", 0.0669, 0.1907, 0.3119]}, "method": {"name": "DD-RSH-CAM supercell at one k-point, with the atoms held where r²SCAN left them after a search in PBEsol, and corrected for its size", "program": "VASP 6.6.1, with our DFT code for the band gap and the permittivities, and pydefect 0.10.1 for the correction"}, "notes": ["In our tests on nine oxides of Zn, Cd or main-group metals, DD-RSH-CAM's gap was always wider than the measured one, by 0.7 eV on average. So this gap may be too wide, and levels may lie nearer one edge or both than is given.", "The remaining notes are on the crystal's structure and ground state.", "The gap in r²SCAN is typically 20 to 30% too narrow, by our tests."], "caution": "Some of these results are doubtful; see the notes after them.", "values": {"host_band_gap_eV": 7.7, "stable_charges": [1, -1], "further_charges_may_be_stable": true, "transition_levels": [{"charges": "+1/-1", "above_valence_band_eV": 6.79, "below_conduction_band_eV": 0.91}]}, "structure": {"cell": {"a": 12.376, "c": 12.187}, "sites": [["Sr", "8c", 0, 0, 0.2993], ["Sr", "8d", 0.1057, 0.25, 0.125], ["Sr", "8d", 0.6403, 0.25, 0.125], ["Al", "4a", 0, 0, 0], ["Al", "8d", 0.3731, 0.25, 0.125], ["Al", "16e", 0.0163, 0.7301, 0.392], ["O", "16e", 0.0378, 0.2021, 0.7262], ["O", "16e", 0.048, 0.6021, 0.3373], ["O", "16e", 0.0669, 0.1907, 0.3119], ["O", "16e", 0.1474, 0.7153, 0.8309], ["F", "4b", 0, 0, 0.5]], "relaxed_in": "r²SCAN", "starting_structure": "a guess, made by putting other elements into another crystal's structure, and relaxing or resizing it with learned potentials"}, "ground_state": {"method": "r²SCAN", "program": "our DFT code", "energy_above_hull_meV_per_atom": 1, "magnetic_order": "none"}, "notes_on_the_results": {"notes": ["Charges from +1 to −1 were calculated, in a supercell of 60 atoms whose images lie 10.7 Å apart. There, at one mean-value k-point, away from Γ, VASP relaxed twelve defect structures with PBEsol, and then, with r²SCAN, the best at each charge that the defect held. A relaxation stops, often at its first step in the second functional, once it is predicted to gain under 4 meV more in the first or 8 meV in the second, and that gain is counted. One that runs out of steps may have up to 50 meV left. The size correction (after Kumagai and Oba) uses a static permittivity of 9.0 to 9.4 by axis. Of three sites it is on the one that is lowest at a charge of +1, by 0.76 and 0.84 eV in PBEsol. Its other charges were started only there, and on another site its levels may differ. Of the four sites that O has, only three were calculated.", "VASP then ran DD-RSH-CAM on three of the defect's structures and on the perfect cell, with the atoms held. Those are the states that were stable in r²SCAN or might become so, and the hybrid hasn't tested any other charge. The valence-band top is the perfect cell's highest level, moved by r²SCAN's step from its k-point to the true top, and the gap of 7.7 eV is DD-RSH-CAM's by our DFT code. DD-RSH-CAM's share of exact exchange falls from 100% at short range to 38% at long range, which is the inverse of the crystal's electronic permittivity, and is half way between at 0.4 Å.", "As the Fermi level rises through the gap, the defect's charge goes from +1 to −1. (+1/−1) lies 6.79 eV above the valence-band top and 0.91 eV below the conduction-band bottom. It takes more than one electron at once, but there the charge 0 lies 0.00 eV higher, so near that a negative U isn't shown.", "Counting from the valence-band top, the study from r²SCAN's energies, in HSE06's gap of 5.3 eV, has (+1/−1) at 4.89 eV. That puts (+1/−1) 0.38 eV below HSE06's conduction-band bottom.", "At a charge of +1, it has 1 Al at 1.77 Å and 3 Sr at 2.57 to 2.64 Å, where O had 1 Al at 1.72 Å and 3 Sr at 2.44 to 2.51 Å. At a charge of −1, it has 2 Sr at 2.46 Å, where O had 1 Al at 1.72 Å and 3 Sr at 2.44 to 2.51 Å (of which 2 Sr are now 3.72 to 5.61 Å away and 1 Al is now 3.55 Å away), and lies 3.2 Å off the site.", "At a charge of −1 the extra electrons spread widely from each of the search's usual starting structures that settled in PBEsol, whose conduction band lies too low. So three distorted starting structures were relaxed again at a k-point where that band lies 0.64 eV higher. The lowest structure that kept those electrons localised was relaxed in r²SCAN at the usual k-point, and kept them there too.", "At a charge of −1 it has moved so far that it is really an interstitial beside a vacancy. Only the nearest neighbours are listed, so longer bonds may be left out."], "on_the_method": {"known_error": "This sort of defect wasn't checked systematically, but donors' levels deeper than 0.1 eV were 0.4 eV from measured ones on average, and anion vacancies' 0.2 eV."}}, "run_times": {"this_property": ["Our DFT code, r²SCAN DFPT permittivity and Born charges with their ground state (60 atoms, 16 k-points, further k-points of its own for the field's response): 52 s on 16 vCPUs (Intel Xeon).", "Our DFT code, RPA@r²SCAN dielectric matrix at one q-point with its ground state (60 atoms, 1 k-point, 3,893 empty bands, 100 eV screening cutoff): 4.8 min on 16 vCPUs (Intel Xeon).", "Our DFT code, DD-RSH-CAM single point (60 atoms, 2×2×2 k-mesh): 2.7 min on 32 vCPUs (Intel Xeon).", "Our DFT code, r²SCAN single point (60 atoms, 16 k-points): 46 s on 4 vCPUs (Intel Xeon).", "Our DFT code, HSE06 single point (60 atoms, 2×2×2 k-mesh): 3.4 min on 32 vCPUs (Intel Xeon).", "Our DFT code, r²SCAN single point with band energies (60 atoms, 3×3×3 k-mesh, bands at 4 k-points): 20 s on 16 vCPUs (Intel Xeon).", "Our DFT code, r²SCAN DFPT Γ-point phonons, permittivity and Born charges with their ground state (60 atoms, 16 k-points, further k-points of its own for the field's response): 4.0 min on 16 vCPUs (Intel Xeon).", "pydefect, finite-size charge corrections, 14 runs: 2 to 4 s each on 4 vCPUs, summing to 39 s.", "Its runs, timed or not, include those on the perfect crystal, and the semilocal search for the defect's structures."]}}